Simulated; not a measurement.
{"formula": "NiCO3", "space_group": "R-3c", "property": "orbital make-up of the electronic states", "method": {"name": "r²SCAN+U (U = 2.4 eV on Ni), with Löwdin's projections of the states", "program": "our DFT code", "known_error": "In our tests on eleven compounds of Cr to Ni, VASP's U, which acts on other orbitals than our DFT code's, gave the d states 1 to 9 points more of the valence edge, in one made the lowest empty state another band's, and moved the d states' centre up by up to 0.4 eV and the anion's p down by up to 0.6 in the five where those were compared, while another choice of orbitals often changes a share by 10 to 60% of itself."}, "notes": ["Our DFT code projects the states on free atoms' orbitals, made orthogonal by Löwdin's method, and our own script averages over energy, so counts and shares are approximate.", "A shell's centre is the mean energy of the middle 80% of its filled states, over all its element's atoms, and its marks are the means around their 10% and 90% points. Its count includes its share of the bonds, so a formally empty shell has one too.", "What a shell has below the lowest energy that is counted, as in the 2s bands of N, O and F, is left out, so its count can be short.", "Energies are from the valence-band top, and states are counted down to −12 eV. A shell may have gaps between its marks, so its centre is a mean and needn't be a level. Weight in a distant band can pull a mark far out, and the centre too.", "The U lowers the filled states of the shell that it acts on and raises the empty ones, so these figures depend on its size.", "The shares of the highest filled and the lowest empty state are means over any states that are degenerate with them. Those within 0.3 eV can differ, since a flatter band nearby can outweigh that state.", "The rest of the states lies in shells that aren't named, such as most elements' outer s, or in no orbital, as between the atoms. Most metals' empty p shells aren't projected on, so their neighbours' counts and shares take in part of that weight.", "The remaining notes are on the crystal's structure and ground state.", "In our tests on oxides of divalent Mn or Ni, the gap in r²SCAN with a U was mostly too narrow, by up to 1.8 eV.", "r²SCAN+U can choose the wrong magnetic order, or give one to a crystal that really has none."], "caution": "The crystal's structure or ground state is in some doubt; see the notes after the results.", "structure": {"cell": {"a": 4.608, "c": 14.694}, "sites": [["Ni", "6b", 0, 0, 0], ["C", "6a", 0, 0, 0.25], ["O", "18e", 0.2787, 0, 0.25]], "relaxed_in": "r²SCAN+U (U = 2.4 eV on Ni)", "starting_structure": "a measured one from the Crystallography Open Database"}, "values": {"filled_shells": {"Ni 3d": {"electrons_per_atom": 8.2, "centre_eV": -2.4, "lower_mark_eV": -5.0, "upper_mark_eV": -0.8}, "C 2p": {"electrons_per_atom": 1.4, "centre_eV": -6.54, "lower_mark_eV": -7.5, "upper_mark_eV": -3.6}, "O 2p": {"electrons_per_atom": 4.8, "centre_eV": -3.77, "lower_mark_eV": -7.9, "upper_mark_eV": -0.6}}, "shares_within_0.3_eV_of_the_valence_band_top_percent": {"O 2p": 74, "Ni 3d": 24, "the rest": 2}, "shares_within_0.3_eV_of_the_conduction_band_bottom_percent": {"Ni 3d": 78, "O 2p": 11, "C 2p": 8, "the rest": 3}, "shares_of_the_highest_filled_state_percent": {"O 2p": 84, "Ni 3d": 15, "the rest": 1}, "shares_of_the_lowest_empty_state_percent": {"Ni 3d": 74, "O 2p": 12, "C 2p": 11, "the rest": 3}}, "ground_state": {"method": "r²SCAN+U", "program": "our DFT code", "energy_above_hull_meV_per_atom": 0, "magnetic_order": "antiferromagnetic"}, "notes_on_the_results": {"notes": ["The remaining notes are on the crystal's structure and ground state.", "In rougher runs, whose k-points may differ, another magnetic order has nearly the lowest one's energy, and a gap in r²SCAN+U that is about 0.4 eV narrower."]}, "run_times": {"this_property": ["Our DFT code, r²SCAN+U single point with density of states (10 atoms, 7×7×7 k-mesh, 15×15×15 k-mesh for the density of states, spin-polarised): 27 s on 16 vCPUs (AMD EPYC)."]}}